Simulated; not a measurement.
{"formula": "Ta2MoSeS5", "space_group": "Cm", "property": "orbital make-up of the electronic states", "method": {"name": "r²SCAN+rVV10, with Löwdin's projections of the states", "program": "our DFT code", "known_error": "In our tests on 61 crystals, our DFT code and VASP agreed within 0.05 eV on a centre and 1 point on a share nine times in ten, but another choice of orbitals often changes a share by 10 to 60% of itself, and typically moves a centre by 0.1 eV, or by 0.3 for an early metal's d and 0.7 for a metal's p."}, "notes": ["Our DFT code projects the states on free atoms' orbitals, made orthogonal by Löwdin's method, and our own script averages over energy, so counts and shares are approximate.", "A shell's centre is the mean energy of the middle 80% of its filled states, over all its element's atoms, and its marks are the means around their 10% and 90% points. Its count includes its share of the bonds, so a formally empty shell has one too.", "Energies are from the Fermi level, and states are counted down to −17 eV. A shell may have gaps between its marks, so its centre is a mean and needn't be a level. Weight in a distant band can pull a mark far out, and the centre too.", "Densities of states are of both spins, and are converged to about 5%, except beside narrow peaks and in dips. Those at the Fermi level are averaged over about 0.1 eV, so beside a steep edge they take in its tail.", "The rest of the states lies in shells that aren't named, such as most elements' outer s, or in no orbital, as between the atoms. Most metals' empty p shells aren't projected on, so their neighbours' counts and shares take in part of that weight.", "These states are calculated without spin–orbit coupling, which would split Se 4p and Ta 5d."], "caution": "The crystal's structure or ground state is in some doubt; see the notes after the results.", "structure": {"cell": {"a": 5.727, "b": 9.894, "c": 6.461, "beta": 107.04}, "sites": [["Ta", "4b", 0, 0.1681, 0], ["Mo", "2a", 0.4945, 0, 0.0013], ["Se", "2a", 0.9175, 0, 0.2773], ["S", "2a", 0.7462, 0, 0.7574], ["S", "4b", 0.2513, 0.1649, 0.7503], ["S", "4b", 0.4159, 0.1648, 0.2508]], "relaxed_in": "r²SCAN+rVV10", "starting_structure": "a calculated one, made by putting other elements into a structure from the Materials Project or the Crystallography Open Database and relaxing it with the learned potential PET-OMat"}, "values": {"filled_shells": {"Ta 5d": {"electrons_per_atom": 3.8, "centre_eV": null, "lower_mark_eV": null, "upper_mark_eV": -0.3}, "Mo 4d": {"electrons_per_atom": 5.1, "centre_eV": -2.91, "lower_mark_eV": null, "upper_mark_eV": -0.3}, "Se 4p": {"electrons_per_atom": 4.3, "centre_eV": -2.78, "lower_mark_eV": -5.3, "upper_mark_eV": -1.1}, "S 3p": {"electrons_per_atom": 4.4, "centre_eV": -3.26, "lower_mark_eV": -5.4, "upper_mark_eV": -1.2}}, "states_at_the_fermi_level_per_eV_per_atom": 0.44, "mean_states_per_eV_per_atom_in_ranges_from_the_fermi_level": {"−1.5 to 0 eV": 0.57, "−0.3 to 0 eV": 0.63, "0 to 0.3 eV": 0.4, "0 to 1.5 eV": 0.15}, "shares_at_the_fermi_level_percent": {"Ta 5d": 44, "Mo 4d": 28, "S 3p": 19, "Se 4p": 4, "the rest": 5}, "states_at_the_fermi_level_per_eV_per_atom_of_its_element": {"Ta 5d": 0.86, "Mo 4d": 1.1, "Se 4p": 0.15, "S 3p": 0.15}}, "ground_state": {"method": "r²SCAN+rVV10", "program": "our DFT code", "energy_above_hull_meV_per_atom": 18, "magnetic_order": "antiferromagnetic"}, "notes_on_the_results": {"notes": ["Part of Ta 5d lies far down, among the s bands, which pull its lower mark down to −9.7 eV, and can pull its centre too, which comes out at −3.24 eV, so neither is given as a value.", "Part of Mo 4d lies far down, among the s bands, which pull its lower mark down to −7.8 eV, so that isn't given as a value.", "Within 1.5 eV of the Fermi level the density of states, per eV and atom and averaged over about 0.1 eV, is highest (1.12) at the lower end of that range. Within 1.5 eV of the Fermi level it is lowest (0.000) at +1.45 eV.", "The remaining notes are on the crystal's structure and ground state.", "The crystal's relaxation moved far from the starting structure.", "Only some starts reach its moments, and DFT often gives such a metal moments that the real one lacks, so this one's may not be real.", "Spin–orbit coupling takes the ground state's density of states at the Fermi level from 0.44 to 0.58 per eV per atom.", "Spin–orbit coupling takes the ground state's largest spin moment from 0.37 to 0.13 μB."]}, "run_times": {"this_property": ["Our DFT code, r²SCAN+rVV10 single point with density of states (18 atoms, 175 k-points, 972-point k-mesh for the density of states, spin-polarised): 5.2 min on 16 vCPUs (AMD EPYC)."]}}